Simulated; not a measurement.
{"step": "cyclo[CCHCHCHCH]* → cyclo[CCCHCHCH]* + H*", "face": "Mo(110)", "about": "Part of a network of reactions for the thermal atomic layer deposition of Mo on itself. The slab was cut from the crystal at rev-vdW-DF2's lattice (a = 3.149 Å), and is 6.7 Å thick, with its lowest 50% of atoms held. In rev-vdW-DF2's tests of this slab with Cl, CO and an adatom, a finer k-mesh than the energies' moved an energy of adsorption by up to 0.03 eV (1.5%), a wider cell (where the site was the same) by 0.02 eV (0.8%), and more held layers by 0.02 eV (0.9%), where the percentages are of those energies' mean size. ", "method": "Plane-wave PAW DFT in our DFT code. rev-vdW-DF2 made the structures and vibrations, from starts that learned potentials proposed, and r²SCAN+rVV10, optB88-vdW and RPBE are single points on those structures. optB88-vdW is close kin to rev-vdW-DF2, so their agreement shows little, and RPBE has no dispersion, so it binds large fragments too weakly. A star marks what is adsorbed. Each fragment is alone in its cell on a clean face, where a film that grows is crowded and rough. Energies are electronic, with no zero-point energy unless they say so. The slab is Mo64, with its lowest 32 atoms held, in a cell of 1.12 nm² by 22.5 Å, with a dipole correction. Its k-mesh is 2×2 shifted for structures and 3×3 for energies, which are extrapolated from a Gaussian smearing of 0.2 eV. Each energy had a search for lower electronic states. rev-vdW-DF2's also tested for a magnet, and the other methods have spin only where it found one. Wavenumbers are with the slab held still, so by the reduced mass the stretch of a bond to one of its atoms is too low, by up to about half where that atom is much the lighter. Reactants and products are each at their lowest found, and apart, from runs that aren't among those timed here. Atoms count as bonded within 1.22 times the sum of their covalent radii plus 0.1 Å, and hollows of different stacking aren't told apart.", "search": "The learned potential PET-MAD began 18 scans and 40 guesses with the bonds half made, and refined the lowest, which it also tried at 24 other places. Another learned potential climbed from 32 copies of the lowest tops. DFT tried 2 of the lowest paths, and a lower one may exist. Moves between sites and conformers are taken to be faster than the step. One calculator jumped between all these structures, which is the likely cause of any warning on its trajectory's energy.", "known_errors": ["Against 15 barriers of small molecules on Ru, Rh, Ir and NiAl, derived from measurements (three are those of functionals that match molecular beams, one of them RPBE), the mean absolute error was 0.41 eV (46% of the mean size) in rev-vdW-DF2, 0.50 (55%) in r²SCAN+rVV10, 0.35 (39%) in optB88-vdW and 0.16 (18%) in RPBE. On average rev-vdW-DF2 put the 7 from the gas 0.56 eV (77%) too low, the 5 splittings on the surface 0.29 eV (31%) too low and the 3 recombinations 0.28 eV (22%) too high. In rev-vdW-DF2, 29 differences between them of over 0.2 eV (0.87 on average) were 58% off, and 86% had the right sign. So rev-vdW-DF2 missed our pass mark (0.2 eV and 25%, with differences under 50% off and 85% right in sign). RPBE met it. Trends between faces are barely tested. No measured case had a halogen, a precursor or a large ligand, or was on Mo or a silicide.", "A random 162 steps were searched again on PET-MAD alone, about three times as hard and from another seed. In rev-vdW-DF2 its top was over 0.1 eV lower (about 14% of a typical barrier) in 24, and that much higher in 11. Only 10 of the lower ones were converged saddles that lead to the products, and those were at most 0.5 eV lower.", "As a test of the program alone, VASP made r²SCAN+rVV10 single points on the same structures for 1099 steps of smaller fragments without spin. Its barriers differed from our DFT code's by a mean 0.004 eV (0.6% of their mean size), and by at most 0.03."], "outcome": "The top is a saddle that was converged on DFT's forces, with a negative curvature along its mode. DFT relaxations from its two sides gave the structures before and after it. Those could stop at 0.05 eV/Å, so either may be a shelf and no true minimum.", "top_above_the_reactants_eV": {"rev-vdW-DF2": 0.57, "r²SCAN+rVV10": 0.59, "optB88-vdW": 0.62, "RPBE": 0.6, "range": "0.05 eV, 8% of their mean size (0.05 eV without RPBE)"}, "reaction_energy_eV": {"rev-vdW-DF2": -0.54, "r²SCAN+rVV10": -0.61, "optB88-vdW": -0.5, "RPBE": -0.5, "range": "0.11 eV, 20% of their mean size (0.11 eV without RPBE)", "signs": "agree"}, "rates": {"about": "By transition-state theory, at kT/h over the highest in free energy of the top and the two sides, with no tunnelling, diffusion or count of equivalent paths. Where two fragments meet, a constant is per site, and is to be multiplied by both coverages. The adsorbate's atoms vibrate harmonically on a rigid slab, with imaginary modes and those under 50 cm⁻¹ raised to that, which understates the entropy of what is loosely bound.", "°C": [200, 300, 400], "forward": {"rev-vdW-DF2_zero_point_change_to_the_top_eV": -0.15, "rev-vdW-DF2_prefactor_over_the_top_at_300_°C_per_s": "8.8e+12", "log10_rate_constant_per_s": {"rev-vdW-DF2": [8.4, 9.3, 9.9], "r²SCAN+rVV10": [8.2, 9.1, 9.8], "optB88-vdW": [7.9, 8.8, 9.5], "RPBE": [8.1, 9.0, 9.7], "range": [0.5, 0.5, 0.4], "range_without_RPBE": [0.5, 0.5, 0.4]}}, "backward": {"rev-vdW-DF2_zero_point_change_to_the_top_eV": -0.05, "rev-vdW-DF2_prefactor_over_the_top_at_300_°C_per_s": "1.1e+13", "log10_rate_constant_per_s": {"rev-vdW-DF2": [1.7, 3.8, 5.2], "r²SCAN+rVV10": [0.7, 3.0, 4.5], "optB88-vdW": [1.6, 3.7, 5.1], "RPBE": [1.8, 3.8, 5.2], "range": [1.1, 0.8, 0.7], "range_without_RPBE": [1.0, 0.8, 0.7]}}}, "in_rev-vdW-DF2": {"apart": {"cyclo[CCHCHCHCH]*": "C to 2 Mo (×3); C to 1 Mo (×2)", "cyclo[CCCHCHCH]*": "C to 3 Mo (×2); C to 1 Mo (×3)", "H*": "H to 3 Mo"}, "along_the_path": {"before": {"eV_against_the_top_on_the_structures_mesh": -0.55, "parting_C2–H3_Å": 1.12, "bonded": "C to 2 Mo (×3); H to 1 Mo; C to 1 Mo (×2)"}, "top": {"eV_against_the_top_on_the_structures_mesh": 0.0, "parting_C2–H3_Å": 1.61, "bonded": "C to 3 Mo; C to 2 Mo (×2); H to 1 Mo; C to 1 Mo (×2)"}, "after": {"eV_against_the_top_on_the_structures_mesh": -1.1, "parting_C2–H3_Å": 3.1, "bonded": "C to 3 Mo (×2); H to 3 Mo; C to 1 Mo (×3)"}}, "at_the_top": {"bonds_to_the_slab_Å": {"C1–Mo(s)": [2.16, 2.31, 2.52], "C2–Mo(s)": [2.15, 2.19], "H3–Mo(s)": [1.8], "C4–Mo(s)": [2.3], "C6–Mo(s)": [2.38], "C8–Mo(s)": [2.4, 2.61]}, "own_bonds_Å": {"C1–C2": 1.48, "C2–C4": 1.45, "C4–H5": 1.09, "C4–C6": 1.43, "C6–H7": 1.09, "C1–C8": 1.44, "C6–C8": 1.43, "C8–H9": 1.1}, "bader_charge_e": -1.29, "bader_charges_e": {"C1": -0.51, "C2": -0.38, "H3": -0.12, "C4": -0.15, "H5": 0.06, "C6": -0.12, "H7": 0.07, "C8": -0.19, "H9": 0.06}, "work_function_eV": {"clean": 4.84, "with_it": 4.36}, "d_band_centre_of_the_bonded_atoms_when_clean_eV": -0.21, "largest_move_of_a_slab_atom_Å": 0.34, "wavenumbers_cm-1": "1031i 138 156 202 298 343 411 424 555 634 774 788 804 821 851 949 1023 1037 1068 1139 1257 1328 1343 1595 2998 3075 3129", "structure_Å": "C1 0.00 0.00 1.64; C2 -0.82 1.23 1.69; H3 -2.41 1.42 1.78; C4 -0.04 2.26 2.37; H5 -0.42 3.23 2.67; C6 1.25 1.72 2.66; H7 2.06 2.23 3.17; C8 1.26 0.34 2.25; H9 2.09 -0.34 2.47; Mo(s) 1.69 -0.96 0.03; Mo(s) 0.83 1.70 0.31; Mo(s) -1.09 -1.00 0.07; Mo(s) -2.10 1.68 0.02"}}, "run_times": ["a search for a fragment's poses with the learned potential PET-MAD (73 atoms): 288 s on 16 vCPUs (AMD EPYC).", "a search for a step's saddles with the learned potential PET-MAD (73 atoms): 743 s on 16 vCPUs (AMD EPYC).", "rev-vdW-DF2 search for a saddle and its ends in our DFT code, with the learned potential PET-MAD choosing the steps (73 atoms): 760 s on 16 vCPUs (AMD EPYC).", "rev-vdW-DF2 relaxation of a slab in our DFT code (64 atoms): 29 s on 16 vCPUs (AMD EPYC).", "rev-vdW-DF2 single point on a slab in our DFT code, with a search for lower electronic states, 3 runs (64 to 73 atoms): 19 to 352 s each on 16 vCPUs (AMD EPYC).", "r²SCAN+rVV10 single point on a slab in our DFT code, with a search for lower electronic states, 2 runs (64 to 73 atoms): 123 to 212 s each on 16 vCPUs (AMD EPYC).", "optB88-vdW single point on a slab in our DFT code, with a search for lower electronic states, 2 runs (64 to 73 atoms): 37 to 55 s each on 16 vCPUs (AMD EPYC).", "RPBE single point on a slab in our DFT code, with a search for lower electronic states, 2 runs (64 to 73 atoms): 32 to 49 s each on 16 vCPUs (AMD EPYC).", "searches for saddles and their ends with a learned potential, and not DFT (73 atoms): 13 s on one shared H100.", "rev-vdW-DF2 force constants of an adsorbate by finite differences in our DFT code, 2 runs (73 atoms): 432 to 587 s each on 16 vCPUs (AMD EPYC)."]}